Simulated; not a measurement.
{"formula": "CsGaBr4", "space_group": "Pnma", "property": "spin–orbit splittings at the band edges", "method": {"name": "r²SCAN with spin–orbit coupling", "program": "dft", "known_error": "In our tests on 11 semiconductors with no atom heavier than tellurium, r²SCAN's split-off energies were typically 5% under the measured ones (in Carrier and Wei, arXiv:cond-mat/0403409), while its gaps are usually too narrow, and its spin splittings have had only one test against measurement (Sakano et al., arXiv:1205.3005)."}, "notes": ["The bands, and so the gap, were made self-consistent with spin–orbit coupling, with no atom moved.", "The crystal has an inversion, which with time reversal keeps every level twofold, so no band's spins are split.", "The remaining notes are on the crystal's structure and ground state.", "The gap of a halide in r²SCAN+rVV10 is typically 25 to 35% too narrow, by our tests."], "caution": "Some of these results are doubtful; see the notes after them.", "values": {"r²SCAN_gap_without_the_coupling_eV": 4.02, "r²SCAN_gap_with_the_coupling_eV": 3.95, "valence_top_at": "Γ", "conduction_bottom_at": "Γ", "valence_spin_splitting_meV": 0, "valence_spin_splitting_coefficient_α_eV_Å": 0, "conduction_spin_splitting_meV": 0, "conduction_spin_splitting_coefficient_α_eV_Å": 0}, "structure": {"cell": {"a": 12.1, "b": 7.414, "c": 9.825}, "sites": [["Cs", "4c", 0.1807, 0.25, 0.1742], ["Ga", "4c", 0.0731, 0.25, 0.6922], ["Br", "4c", 0.2302, 0.25, 0.5551], ["Br", "4c", 0.4088, 0.25, 0.9302], ["Br", "8d", 0.0824, -0.0018, 0.8352]], "relaxed_in": "r²SCAN+rVV10", "starting_structure": "a calculated one from the Materials Project"}, "ground_state": {"method": "r²SCAN+rVV10", "program": "dft", "energy_above_hull_meV_per_atom": 10, "magnetic_order": "none"}, "notes_on_the_results": {"notes": ["Without the coupling, the valence edge at Γ has three levels within 36 meV. With it, the second pair of levels there lies 23 meV lower than the first, and the third 72 meV lower. The closest fit to one threefold level has a split-off energy of 55 meV. That doesn't count as a value, since without the coupling another level lies only 50 meV beyond them, and may be among those pairs.", "Without the coupling, the conduction edge isn't a threefold level that lies clear of the other bands, so it gets no split-off energy.", "The remaining notes are on the crystal's structure and ground state.", "The crystal lies 10 meV per atom above another structure of this formula, one built by analogy with a form of CsFeI₄, in space group P2_1/c."]}, "run_times": {"this_property": ["r²SCAN single point (24 atoms, 12 k-points): 23 s on 4 vCPUs (AMD EPYC).", "r²SCAN single point (24 atoms, 54 k-points): 13 s on 16 vCPUs (AMD EPYC).", "r²SCAN single point with band energies, 2 runs (24 atoms, 12 k-points): 8 s (bands at 8 k-points) and 23 s (bands at 47 k-points) on 16 vCPUs (AMD EPYC).", "r²SCAN+SOC single point with band energies (24 atoms, 12 k-points, with a search for the band edges over many further k-points): 47 s on 16 vCPUs (AMD EPYC).", "Together these used 26 vCPU-minutes."]}}